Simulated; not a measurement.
{"formula": "CuO", "space_group": "I4/m", "property": "electric field gradients and quadrupole couplings", "method": {"name": "r²SCAN+U (U = 3 eV on Cu)", "program": "dft", "known_error": "In our tests on 74 crystals, none a known magnet or with a U, 83 quadrupole couplings lay typically 10% from the measured ones, but small ones can be far off, and in four salts with nearly degenerate d orbitals Fe's Mössbauer splittings were mostly 1.6 to 3 times too large."}, "notes": ["The gradients are for atoms at rest. Vzz is the tensor's principal value of largest size. A coupling is the size of eQVzz/h, for the isotope's tabulated quadrupole moment Q (Stone, IAEA, INDC(NDS)-0833, 2021).", "The gradients are those of the magnetic state, whose order, uneven filling of the orbitals or slight distortion can give a site a gradient or an asymmetry that the structure's symmetry forbids. Where it makes a site's atoms differ, the largest is given. An NQR line leaves out the hyperfine field of that order, which would split it.", "The remaining notes are on the crystal's structure and ground state.", "In our tests on ten oxides and oxychlorides of divalent Cu, the gap in r²SCAN with a U missed measured ones by 0.4 eV on average, and was from 1.0 too narrow to 0.4 too wide.", "r²SCAN+U can choose the wrong magnetic order, or give one to a crystal that really has none."], "caution": "The crystal's structure or ground state is in some doubt; see the notes after the results.", "structure": {"cell": {"a": 6.887, "c": 3.871}, "sites": [["Cu", "8h", 0.1025, 0.2913, 0], ["O", "8h", 0.1734, 0.6405, 0]], "relaxed_in": "r²SCAN+U (U = 3 eV on Cu)", "starting_structure": "a calculated one from the Alexandria database"}, "values": {"sites": {"Cu": {"Vzz_1e21_V_per_m2": -9.69, "asymmetry": 0.16, "Vzz_axis": "at right angles to c", "isotope": "63Cu", "quadrupole_coupling_size_MHz": 51.5, "highest_NQR_line_MHz": 25.9}, "O": {"Vzz_1e21_V_per_m2": 2.36, "asymmetry": 0.26, "isotope": "17O", "quadrupole_coupling_size_MHz": 1.46, "highest_NQR_line_MHz": 0.432}}}, "ground_state": {"method": "r²SCAN+U", "program": "dft", "energy_above_hull_meV_per_atom": 76, "magnetic_order": "antiferromagnetic"}, "notes_on_the_results": {"notes": ["By Löwdin's projections, Cu's d orbitals hold 9.31 electrons, and dxy + dx²−y² − (dxz + dyz)/2 − dz² is −0.58, with z along the axis of Vzz. These counts move charge from anions to cations, so they compare only between sites with like neighbours, and to about 0.03 electron. A positive imbalance makes Vzz more positive, but uneven p orbitals, which aren't counted, often outweigh it.", "The remaining notes are on the crystal's structure and ground state.", "The crystal lies 76 meV per atom above another structure of this formula, one from the Materials Project in space group C2/c. That structure was calculated in its measured magnetic order, which our search of orders doesn't reach.", "In its magnetic order, a distortion strains the crystal by up to 0.2% and shifts atoms by up to 0.01 Å, which is averaged out in the structure that is given.", "The electrons with a U may settle in several states, and this is the lowest that a search found in this cell."]}, "run_times": {"this_property": ["r²SCAN+U single point with electric field gradients (16 atoms, 192 k-points, spin-polarised): 32 s on 16 vCPUs (AMD EPYC).", "r²SCAN+U single point (16 atoms, 192 k-points, spin-polarised): 45 s on 16 vCPUs (AMD EPYC).", "Together these used 21 vCPU-minutes."]}}